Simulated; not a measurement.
{"formula": "CmSeI", "space_group": "Pmmn", "property": "refractive index and optical absorption", "method": {"name": "r²SCAN+rVV10 by independent particles, moved to HSE06's gap, without excitons, local fields, phonons or spin–orbit coupling", "program": "dft", "known_error": "We have no test on magnets, and in our tests on 54 other crystals with direct gaps over 1.2 eV, it missed the refractive index measured below the gap by 3% on average."}, "notes": ["Spin–orbit coupling, which is left out, narrows the band gap by an estimated 0.22 eV, and may move the onsets by as much.", "The onsets share the error of HSE06's gap. We have no test on such magnets, and in our tests on four magnetic dioxides of actinides HSE06 missed the measured gap by 0.3 eV on average.", "The remaining notes are on the crystal's structure and ground state.", "Nearly all the compounds of Cm from which the hull is built are copies of like elements' compounds, so a missing competing phase is likelier than usual.", "The gap in r²SCAN+rVV10 is typically 20 to 30% too narrow, by our tests.", "With spin–orbit coupling a gap in r²SCAN+rVV10 is usually too narrow, so it needn't be nearer the real one than the gap without.", "r²SCAN+rVV10 can choose the wrong magnetic order, or give one to a crystal that really has none."], "caution": "Some of these results are doubtful; see the notes after them.", "structure": {"origin_choice": 2, "cell": {"a": 4.339, "b": 5.724, "c": 8.865}, "sites": [["Cm", "2a", 0.25, 0.25, 0.1324], ["Se", "2b", 0.25, 0.75, 0.0876], ["I", "2b", 0.25, 0.75, 0.6198]], "relaxed_in": "r²SCAN+rVV10", "starting_structure": "a guess, made by putting other elements into another crystal's structure, with its cell estimated from like compounds, by learned potentials and a fit to DFT's volumes"}, "values": {"refractive_index_at_long_wavelengths": 2.34, "electronic_permittivity": 5.46, "refractive_index_at_589_nm": 2.5, "refractive_index_at_589_nm_by_polarisation": {"along a": 2.54, "along b": 2.57, "along c": 2.38}, "birefringence_at_long_wavelengths": 0.121, "birefringence_at_589_nm": 0.184, "abbe_number": 9.9, "onset_of_direct_absorption_at_1_per_μm_eV": 3.2, "onset_above_band_gap_eV": 0.12, "onset_of_direct_absorption_at_10_per_μm_eV": 3.31, "direct_absorption_at_589_nm_per_μm": 0, "efficiency_of_an_ideal_solar_cell_0.5_μm_thick_by_direct_absorption_percent": 2.8}, "ground_state": {"method": "r²SCAN+rVV10", "program": "dft", "energy_above_hull_meV_per_atom": 26, "magnetic_order": "antiferromagnetic"}, "notes_on_the_results": {"notes": ["Every transition is moved up by 0.53 eV, which makes the least direct gap 3.08 eV, as in HSE06. That is also its band gap.", "The transition across r²SCAN+rVV10's least direct gap is forbidden or nearly so: its Kane energy 2|p|²/m is under 0.01 eV. The first transition at that point whose mean Kane energy is 1 eV or more lies 0.89 eV higher.", "The polarisations' onsets lie close together: their spread, from where one reaches 1 per μm to where all do, is 0.06 eV.", "Up to 10 eV, the mean ε₂, smoothed by 0.1 eV, has peaks of 5.7 at 3.7 eV, 6.5 at 4.5 eV, 6.3 at 6.4 eV and 6.2 at 7.1 eV.", "Sunlight (AM1.5G) offers 1.5 mA/cm² above the band gap of 3.08 eV, of which a film 500 nm thick on a mirror, with no reflection at its front, absorbs 1.1. With only the radiative loss of a perfect absorber with that gap, a film's efficiency would be 2.8%.", "In a magnet one shift for all transitions is crude, and those within an ion's own shell, which colour many such crystals, are missing. Local fields would lower the index and the absorption most for light polarised perpendicular to its layers. In our tests on four layered semiconductors, that index less the one within the layers was 0.2 to 0.6 too high, so a large birefringence may be half the real one, and a small one many times too small or of the wrong sign. If p, d or f levels of Cm and I form a band edge, spin–orbit coupling mixes them, which can brighten a weak or forbidden transition, though not one that parity forbids. r²SCAN+rVV10 misplaces the f levels of Cm, so the transitions from or to them are unreliable.", "The order of its spins splits polarisations that the given structure makes alike, so the spread of the onsets is unsure, and the birefringence may owe something to that order."]}, "run_times": {"this_property": ["HSE06 single point with band energies (12 atoms, 20 k-points, bands at 9 k-points, spin-polarised): 16 min on 16 vCPUs (Intel Xeon).", "r²SCAN+rVV10 single point with independent-particle optics, 2 runs (12 atoms, 108 k-points, spin-polarised): 91 s (1 k-point for the optics, 78 empty bands) and 31 min (123 empty bands, k·p interpolation between the k-points) on 16 vCPUs (Intel Xeon).", "Together these used 13 vCPU-hours."]}}